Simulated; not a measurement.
{"formula": "CoRh3Zn2", "space_group": "P4/mmm", "property": "band gap", "method": {"name": "HSE06, without phonons or spin–orbit coupling", "program": "dft", "known_error": "In our tests HSE06 closed several narrow gaps, of up to 0.3 eV, and an optical one of 0.75 eV. A zero can also be false where the real crystal has a lower symmetry."}, "notes": ["The remaining notes are on the crystal's structure and ground state.", "r²SCAN puts the magnetic metals Cr, Fe and Co too low in energy beside many of their compounds, so one that has been made can seem unstable, most of all where that element is among its competing phases.", "r²SCAN can give a metal moments that are too large, or that the real one lacks, and can choose the wrong order."], "caution": "The crystal's structure or ground state is in some doubt; see the notes after the results.", "values": {"band_gap_eV": 0.0}, "structure": {"cell": {"a": 2.979, "c": 8.945}, "sites": [["Co", "1a", 0, 0, 0], ["Rh", "1d", 0.5, 0.5, 0.5], ["Rh", "2h", 0.5, 0.5, 0.1614], ["Zn", "2g", 0, 0, 0.3344]], "relaxed_in": "r²SCAN", "starting_structure": "a calculated one from the Alexandria database"}, "ground_state": {"method": "r²SCAN", "program": "dft", "energy_above_hull_meV_per_atom": 8, "band_gap_eV": 0.0, "magnetic_order": "ferromagnetic"}, "notes_on_the_results": {"notes": ["Neither spin has a gap at the Fermi level in HSE06.", "The remaining notes are on the crystal's structure and ground state.", "The ground state leaves out spin–orbit coupling, which is strong on Rh, and can change or remove the moments, and with them the order and any gap."]}, "run_times": {"this_property": ["HSE06 single point with band energies (6 atoms, 243 k-points, bands at 10 k-points, spin-polarised): 36 s on 16 vCPUs (AMD EPYC).", "HSE06 single point (6 atoms, 243 k-points, spin-polarised): 18 s on 16 vCPUs (AMD EPYC).", "Together these used 14 vCPU-minutes."]}}